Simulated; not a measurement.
{"formula": "FeRh4Al5", "space_group": "P4/mmm", "property": "magnetic moments under pressure", "method": {"name": "r²SCAN, from cells of slightly less and more volume with the shape and atoms relaxed, at 0 K", "program": "dft", "known_error": "In our tests of r²SCAN on three strongly magnetic metals, the net moment's fall with pressure was within 12% of the measured one in two of them, but three times too small in YFe₂, and in 29 crystals whose d ln m/d ln V was 1 or more, another meta-GGA found no magnetic order in half, and typically differed by a factor of two in the rest."}, "notes": ["The remaining notes are on the crystal's structure and ground state.", "r²SCAN puts the magnetic metals Cr, Fe and Co too low in energy beside many of their compounds, so one that has been made can seem unstable, most of all where that element is among its competing phases."], "caution": "The crystal's structure or ground state is in some doubt; see the notes after the results.", "structure": {"cell": {"a": 2.952, "c": 14.735}, "sites": [["Fe", "1a", 0, 0, 0], ["Rh", "2g", 0, 0, 0.1962], ["Rh", "2g", 0, 0, 0.3987], ["Al", "1d", 0.5, 0.5, 0.5], ["Al", "2h", 0.5, 0.5, 0.0898], ["Al", "2h", 0.5, 0.5, 0.295]], "relaxed_in": "r²SCAN", "starting_structure": "a calculated one from the Open Quantum Materials Database"}, "values": {"log_moment_slope_with_log_volume": null, "hydrostatic_bulk_modulus_GPa": null}, "ground_state": {"method": "r²SCAN", "program": "dft", "energy_above_hull_meV_per_atom": 10, "magnetic_order": "antiferromagnetic", "kind_of_order_is_decided_in_this_method": false}, "notes_on_the_results": {"notes": ["The moments end in another state, even with no strain, so the numbers that follow may be far off, and don't count as results. With 2% less and more volume (steps of 0.02 in ln V), and the shape and atoms relaxed, in the same magnetic order, the pressure changes by +4.16 and −3.34 GPa, which is a bulk modulus of 187 GPa. Each 1% of volume changes a by 0.31% and c by 0.38%. The moments are lost when squeezed, so no slope is given. From the squeezed cell to the stretched one, the integral of the spin density's size is 0.000, 0.067 and 0.133 μB per atom.", "The remaining notes are on the crystal's structure and ground state.", "The magnetic order is undecided, since the lowest states are too close to rank with confidence. DFT often gives a metal weak moments that the real one lacks, so this one's may not be real."]}, "run_times": {"this_property": ["r²SCAN relaxation in a fixed cell, 9 runs (20 atoms, 392 k-points, spin-polarised): from 43 s (3 steps) to 59 s (4 steps) on 16 vCPUs, summing to 7.8 min."]}}